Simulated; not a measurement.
{"formula": "Nb2Ir2GaBi", "space_group": "I-42d", "property": "Mössbauer parameters", "of": {"nucleus": "193Ir"}, "method": {"name": "r²SCAN", "program": "dft", "known_error": "These runs use's own PAW data, which differ from the ground state's."}, "notes": ["Spin–orbit coupling is left out, which can move the gradients at and beside Ir and Bi. In our tests it moved some heavy elements' by next to nothing, and Bi's in Bi₂Se₃ by over half.", "The remaining notes are on the crystal's structure and ground state.", "In an intermetallic compound, boride, carbide or silicide of a transition metal, the gap in r²SCAN can be too wide as well as too narrow."], "values": {"sites": {"Ir": {"isomer_shift_mm_per_s": 1.23, "quadrupole_splitting_mm_per_s": -2.85, "Vzz_1e21_V_per_m2": -16.9, "asymmetry": 0.77, "Vzz_axis": "at 89° to its shortest bond (to Nb)"}}}, "structure": {"cell": {"a": 6.174, "c": 12.308}, "sites": [["Nb", "8c", 0, 0, 0.2432], ["Ir", "8d", 0.2352, 0.25, 0.125], ["Ga", "4a", 0, 0, 0], ["Bi", "4b", 0, 0, 0.5]], "relaxed_in": "r²SCAN", "starting_structure": "a calculated one from the Open Quantum Materials Database"}, "ground_state": {"method": "r²SCAN", "program": "dft", "energy_above_hull_meV_per_atom": 30, "magnetic_order": "none"}, "notes_on_the_results": {"notes": ["The parameters are for atoms at rest. Velocities are for the γ ray of 73 keV. The splitting has the sign of eQVzz, for the ground level's tabulated quadrupole moment Q of +751 mb (Stone, IAEA, INDC(NDS)-0833, 2021).", "By Löwdin's projections in the DFT code, Ir's d orbitals hold 8.00 electrons, and dxy + dx²−y² − (dxz + dyz)/2 − dz² is −0.05, with z along the axis of Vzz. These counts move charge from anions to cations, so they compare only between sites with like neighbours, and to about 0.03 electron. A positive imbalance makes Vzz more positive, but uneven p orbitals, which aren't counted, often outweigh it.", "The isomer shift is against Ir metal, from the density at the nucleus by a straight line that is fitted to the measured shifts of 7 sites. So few sites make the known error itself unsure, and five of them are complex ions, which we calculated in salts of our own choice."]}, "run_times": {"this_property": ["r²SCAN single point with electric field gradients (12 atoms, 200 k-points): 48 s on 4 vCPUs (Intel Xeon).", "r²SCAN single point (12 atoms, 200 k-points): 39 s on 4 vCPUs (Intel Xeon).", "Together these used 5.8 vCPU-minutes."]}}